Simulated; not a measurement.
{"formula": "Cu2ZnSiTeS3", "space_group": "Cm", "property": "relaxed structure and formation energy", "method": {"name": "r²SCAN", "program": "dft", "known_error": "On compounds other than oxides and halides in our tests, it missed measured formation enthalpies by 0.06 eV per atom and volumes by 1.6% on average. Its competing phases and elements may have used any of our builds. Put on one zero, their energies agreed within 0.13 meV per atom in nine of ten, but about one magnetic run in fifty ended in another state."}, "notes": ["A learned potential took the relaxation's first steps, and DFT finished it. No distortion of lower symmetry was looked for, except any that an order of spins or orbitals brings, so the crystal may be unstable against one.", "The values with spin–orbit coupling rest on a further run, with no atom moved. All the others leave it out.", "The hull is built from a list of measured and predicted phases of these elements, in the same method. Most of those were relaxed by a learned potential and then loosely by DFT, which in a few left the potential's cell as it was.", "In our tests the cohesive energies of 22 transition metals missed by 0.4 eV per atom on average, and a compound carries its elements' errors in proportion.", "A label such as S1 counts that element's sites, in the structure's order.", "The formation energy is relative to fcc Cu, hcp Zn, diamond Si, trigonal Te and orthorhombic S₈.", "Our list of phases has no other structure of this formula, so none was compared.", "r²SCAN puts Cu's and Ag's filled d levels too high, so such a compound's gap is typically 0.6 to 1.1 eV too narrow, and can close."], "values": {"formation_energy_eV_per_atom": -0.521, "energy_above_hull_meV_per_atom": 50, "cohesive_energy_eV_per_atom": 3.65, "band_gap_eV": 1.17, "gap_is_direct": false, "least_direct_gap_eV": 1.21, "density_g_per_cm3": 4.65, "volume_Å3_per_atom": 19.83, "magnetic_order": "none", "formation_energy_with_spin_orbit_eV_per_atom": -0.518, "band_gap_with_spin_orbit_eV": 1.17, "least_direct_gap_with_spin_orbit_eV": 1.19, "dimensions_of_bonding": 3, "is_polar": true, "nearest_neighbours_Å": {"Si–S": 2.16, "Cu–S": 2.3, "Zn–S": 2.35, "Si–Te": 2.49}, "neighbours": {"Cu": "3 S at 2.30 Å and 1 Te at 2.56 Å [CuS₃Te, with angles of 102, 115 and 118°]", "Zn": "3 S (1 at 2.35 and 2 at 2.40 Å) and 1 Te at 2.60 Å [ZnS₃Te tetrahedron, angles 105 to 115°]", "Si": "3 S (1 at 2.16 and 2 at 2.18 Å) and 1 Te at 2.49 Å [SiS₃Te tetrahedron, angles 105 to 113°]", "Te": "1 Si at 2.49 Å, 2 Cu at 2.56 Å and 1 Zn at 2.60 Å", "S1": "1 Si at 2.16 Å, 2 Cu at 2.30 Å and 1 Zn at 2.35 Å", "S2": "1 Si at 2.18 Å, 2 Cu at 2.30 Å and 1 Zn at 2.40 Å"}, "shortest_distances_of_other_pairs_Å": {"Cu–Cu": 3.31, "Cu–Si": 3.62, "Cu–Zn": 3.64, "Zn–Si": 3.64}, "lowest_mixture_of_other_formulas": [{"formula": "Cu2ZnSiS4", "space_group": "Pc", "share_of_atoms": 0.696, "formation_energy_eV_per_atom": -0.68, "structure_is_from": "the Materials Project"}, {"formula": "Cu3SiTe4", "space_group": "I-42m", "share_of_atoms": 0.174, "formation_energy_eV_per_atom": -0.135, "structure_is_from": "Alexandria"}, {"formula": "ZnTe", "space_group": "F-43m", "share_of_atoms": 0.076, "formation_energy_eV_per_atom": -0.568, "structure_is_from": "the Materials Project"}, {"formula": "SiS2", "space_group": "Ibam", "share_of_atoms": 0.041, "formation_energy_eV_per_atom": -0.759, "structure_is_from": "the Materials Project"}, {"formula": "Cu4Si", "space_group": "P2_13", "share_of_atoms": 0.014, "formation_energy_eV_per_atom": -0.081, "structure_is_from": "our own calculations"}], "energy_above_that_mixture_meV_per_atom": 50}, "structure": {"cell": {"a": 7.723, "b": 7.565, "c": 6.612, "beta": 124.77}, "sites": [["Cu", "4b", 0, 0.2187, 0], ["Zn", "2a", 0.4912, 0, 0.46], ["Si", "2a", 0.9632, 0, 0.4617], ["Te", "2a", 0.3554, 0, 0.7403], ["S", "2a", 0.8618, 0, 0.7052], ["S", "4b", 0.3581, 0.2681, 0.2246]], "relaxed_in": "r²SCAN", "before_relaxation": {"source": "a calculated one from the Open Quantum Materials Database", "space_group": "Cm", "cell": {"a": 7.76, "b": 7.617, "c": 6.649, "beta": 124.88}, "sites": [["Cu", "4b", 0, 0.2193, 0], ["Zn", "2a", 0.4935, 0, 0.4595], ["Si", "2a", 0.9654, 0, 0.4615], ["Te", "2a", 0.359, 0, 0.7415], ["S", "2a", 0.8653, 0, 0.707], ["S", "4b", 0.3587, 0.2682, 0.2237]]}}, "notes_on_the_results": {"notes": ["Through its 1 Te and 3 S, Cu shares corners with 4 Cu (Cu–S/Te–Cu 92 to 115°), 4 Zn and 4 Si. Through its 1 Te and 3 S, Zn shares corners with 8 Cu and 4 Si. Through its 1 Te and 3 S, Si shares corners with 8 Cu and 4 Zn.", "No moments survive from a start with parallel spins.", "The band gap is indirect, from a point near k = (0.72, 0, −0.2) to Γ. The least direct gap lies at Γ. Here k is in the reciprocal axes of the conventional cell."]}, "run_times": {"relaxation_and_ground_state": ["The learned potential PET-MAD, first guess at the structure, which DFT may not use (8 atoms): 10 s on 4 vCPUs (Intel Xeon).", "r²SCAN single point, 3 runs (8 atoms): from 7 s (36 k-points) to 16 s (245 k-points) on 4 vCPUs (AMD EPYC), summing to 38 s.", "r²SCAN relaxation (8 atoms, 60 k-points, 6 steps): 15 s on 4 vCPUs (AMD EPYC).", "r²SCAN single point with band energies, 2 runs (8 atoms, 60 k-points): 10 s (bands at 16 k-points) and 23 s (bands at 130 k-points) on 4 vCPUs (AMD EPYC).", "r²SCAN+SOC single point with band energies (8 atoms, 36 k-points, bands at 9 k-points): 21 s on 4 vCPUs (AMD EPYC).", "Together these used 7.8 vCPU-minutes."]}}